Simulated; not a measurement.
{"material": "amorphous Ti₅₁Ba₄₉ oxide", "nominal_atomic_percent": {"Ba": 19.52, "O": 60.16, "Ti": 20.32}, "how_its_cells_were_made": "The learned potential PET-MAD-S 1.6 cooled 6 melts of about 98 atoms (starting temperature 3700 to 4200 K) at 81 to 93 K/ps, with its pressure corrected to DFT's, to 45% of their starting temperature, and then to 300 K in a few ps. VASP, in r²SCAN+rVV10 without spin, then relaxed each glass's atoms and volume at 0 K. Springs kept the hot anions from pairing. So fast a quench leaves more disorder than a real glass has, and the composition may really crystallise or unmix.", "cell": "Number 4 of 6. One cell's values scatter about the glass's.", "atoms_in_the_cell": {"Ba": 19, "O": 59, "Ti": 20}, "structure": {"method": "A learned potential's quench, last relaxed in r²SCAN+rVV10 by our DFT code.", "cubic_cell_side_angstrom": 11.681, "positions_angstrom": {"Ba": [[4.04, 6.87, 9.62], [5.49, 1.98, 10.03], [1.17, 10.99, 9.47], [2.81, 8.51, 6.21], [1.58, 8.58, 1.53], [2.68, 2.01, 7.45], [7.04, 9.1, 11.46], [7.55, 2.18, 4.86], [1.38, 1.06, 1.42], [9.43, 6.25, 6.64], [8.08, 10.76, 7.87], [10.79, 10.37, 5.24], [9.45, 7.6, 2.48], [11.28, 2.82, 5.12], [9.27, 2.08, 11.42], [5.61, 4.65, 6.83], [6.14, 9.44, 4.0], [6.65, 4.47, 1.49], [1.58, 4.68, 0.6]], "O": [[8.58, 3.49, 3.01], [11.66, 8.7, 9.89], [1.32, 10.97, 3.45], [7.76, 1.55, 8.78], [2.44, 6.27, 4.98], [8.87, 3.63, 6.76], [1.46, 11.3, 6.33], [4.68, 0.33, 7.98], [4.02, 7.59, 3.13], [9.97, 0.69, 3.67], [9.61, 0.9, 6.67], [8.71, 7.18, 10.56], [5.15, 10.94, 10.39], [11.32, 3.11, 1.95], [3.22, 9.45, 8.75], [11.34, 6.5, 11.64], [2.28, 1.86, 4.68], [10.93, 3.99, 10.84], [7.37, 7.95, 5.86], [4.34, 8.69, 0.44], [4.2, 5.62, 1.55], [9.27, 5.32, 1.12], [9.25, 9.88, 10.18], [4.78, 7.05, 6.97], [5.14, 2.31, 2.92], [0.04, 7.97, 4.48], [1.51, 6.18, 2.68], [8.76, 9.83, 3.58], [4.0, 11.07, 4.83], [0.57, 3.38, 7.58], [2.7, 3.83, 2.98], [9.66, 8.69, 7.73], [5.29, 9.76, 6.81], [10.52, 2.04, 9.12], [6.71, 1.91, 0.57], [6.8, 11.64, 5.78], [2.36, 10.66, 0.13], [4.12, 0.95, 0.68], [11.3, 0.13, 11.41], [5.49, 10.74, 1.61], [7.13, 0.45, 3.03], [2.06, 7.06, 11.05], [5.64, 4.56, 9.44], [8.23, 4.49, 10.54], [1.22, 4.96, 9.48], [10.58, 6.36, 9.14], [3.06, 4.51, 7.3], [10.64, 5.42, 3.75], [6.65, 7.56, 2.09], [10.8, 9.3, 1.23], [8.8, 11.27, 0.88], [0.25, 5.42, 6.04], [7.18, 6.46, 8.19], [1.6, 2.13, 10.0], [6.08, 6.53, 11.3], [4.63, 4.65, 4.37], [4.84, 2.02, 5.76], [6.17, 8.89, 9.0], [1.61, 7.01, 8.13]], "Ti": [[1.45, 5.18, 7.53], [9.18, 2.18, 7.86], [4.8, 10.18, 8.64], [6.29, 7.93, 7.27], [0.28, 3.21, 9.45], [9.93, 5.63, 10.93], [3.89, 2.99, 4.04], [8.78, 11.42, 2.76], [0.75, 6.92, 9.87], [7.01, 5.69, 9.94], [0.62, 6.31, 4.38], [4.16, 10.73, 0.25], [10.21, 10.45, 0.03], [4.95, 7.32, 1.5], [2.25, 0.01, 4.75], [3.3, 5.78, 3.39], [9.91, 8.22, 9.42], [5.12, 0.17, 6.14], [5.74, 0.97, 1.74], [10.05, 4.28, 2.41]]}}, "density": {"method": "The volume that VASP's r²SCAN+rVV10 gave after the learned potential's quench.", "known_error": "It was 4% from the measured density (root mean square) in 45 oxide glasses and dense films.", "g_per_cm3": 4.7}, "thermal_conductivity": {"method": "Calculated by the harmonic theory of Allen and Feldman, in r²SCAN+rVV10 without spin, by our plane-wave PAW DFT code. That relaxed the cell's atoms again at its volume, to 0.003 eV/Å, and found its force constants by perturbation theory, at 500 eV and Γ. They were interpolated to 4×4×4 wavevectors, with the long-ranged forces of the Born charges. A mode's diffusivity sums its couplings to the others by the heat flux, and we gave that sum's delta function a Gaussian's standard deviation of 0.94 meV, which is four spacings of the lower half of the modes. The modes have Bose–Einstein statistics, and the structure is frozen at every temperature. Anharmonicity, the long free paths of sound waves, any electrons' heat and a film's interfaces are left out.", "known_error": "It usually reads low, and it failed its check on films. For about 55 bulk oxide glasses at room temperature, it gave a median 0.8 of the measured value, and 0.65 to 1.1 for eight in ten. About a quarter of those were measured as diffusivities, which we multiplied by our own heat capacities. For 19 oxide and nitride films the median was 0.8 too, but that range was 0.5 to 1.6, and it predicted the changes between one laboratory's films no better than assuming none. In–Zn and In–Ga–Zn oxides read 0.45 to 0.75, and no oxide of Hf or Zr could be checked. Other temperatures are nearly unchecked, and the cold values can be much lower still, as Si₃N₄'s was at 100 K.", "cautions": ["Some of these results are doubtful; see the notes after them."], "at_300_k_w_per_m_k": 0.561, "along_x_y_and_z_at_300_k_w_per_m_k": [0.56, 0.567, 0.556], "by_temperature_w_per_m_k": {"100 K": 0.329, "150 K": 0.42, "200 K": 0.484, "250 K": 0.529, "300 K": 0.561, "400 K": 0.602, "500 K": 0.626, "600 K": 0.64}, "notes_on_the_results": {"cautions": ["In this cell, some interpolated modes away from Γ are imaginary, and are left out."]}}, "dielectric_response": {"method": "Perturbation theory in r²SCAN+rVV10 by our DFT code, on a shifted 2×2×2 mesh, with the ions' part from the harmonic modes at Γ. One soft mode can dominate that part in a cell.", "known_error": "These weren't themselves checked against measurements. In 356 oxide cells both constants were a median 2% above those of a method in VASP, whose static constant erred by about 25% against measured oxides. That one was 1.6 to 1.8 times too high for five of nine films with much La or Zr, and only 0.4 to 0.6 of the four highest measured constants, those of Nb₂O₅, SrTa₂O₆, LaLuO₃ and a bismuth borate.", "electronic_dielectric_constant": 3.82, "static_dielectric_constant": 19.0, "mean_born_charges_e": {"Ba": 2.8, "O": -2.27, "Ti": 4.03}}, "run_times": ["r²SCAN+rVV10 relaxation, perturbation theory with a field and Allen–Feldman sums in our DFT code (98 atoms): 615 s on 16 vCPUs (AMD EPYC)."]}